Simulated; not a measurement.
{"formula": "Ca12Zn6Al", "space_group": "Im-3", "property": "relaxed structure and formation energy", "method": {"name": "r²SCAN", "program": "dft", "known_error": "On alloys and other crystals with few anions or none in our tests, it missed measured formation enthalpies by 0.05 eV per atom and volumes by 1.5% on average. Its competing phases and elements may have used any of our builds. Put on one zero, their energies agreed within 0.13 meV per atom in nine of ten, but about one magnetic run in fifty ended in another state."}, "notes": ["A learned potential took the relaxation's first steps, and DFT finished it. No distortion of lower symmetry was looked for, except any that an order of spins or orbitals brings, so the crystal may be unstable against one.", "The hull is built from a list of measured and predicted phases of these elements, in the same method. Most of those were relaxed by a learned potential and then loosely by DFT, which in a few left the potential's cell as it was.", "The states at the Fermi level are averaged over about 0.1 eV.", "The formation energy is relative to fcc Ca, hcp Zn and fcc Al.", "Our list of phases has no other structure of this formula, so none was compared."], "values": {"formation_energy_eV_per_atom": -0.172, "energy_above_hull_meV_per_atom": 24, "cohesive_energy_eV_per_atom": 2.14, "band_gap_eV": 0.0, "states_at_fermi_level_per_eV_per_atom": 0.47, "unenhanced_sommerfeld_coefficient_mJ_per_K2_per_mol_of_atoms": 1.1, "density_g_per_cm3": 2.63, "volume_Å3_per_atom": 29.93, "magnetic_order": "none", "dimensions_of_bonding": 3, "is_polar": false, "nearest_neighbours_Å": {"Zn–Zn": 2.53, "Ca–Zn": 3.0, "Ca–Al": 3.58}, "neighbours": {"Ca": "4 Zn (1 at 3.00, 2 at 3.18 and 1 at 3.74 Å), 1 Al at 3.58 Å and 5 Ca (4 at 3.75 and 1 at 3.83 Å)", "Zn": "1 Zn at 2.53 Å and 8 Ca (2 at 3.00, 4 at 3.18 and 2 at 3.74 Å)", "Al": "12 Ca at 3.58 Å [icosahedron]"}, "lowest_mixture_of_other_formulas": [{"formula": "Ca5Zn3", "space_group": "I4/mcm", "share_of_atoms": 0.655, "formation_energy_eV_per_atom": -0.191, "structure_is_from": "the Materials Project"}, {"formula": "Ca5Zn2Al", "space_group": "I4/mcm", "share_of_atoms": 0.281, "formation_energy_eV_per_atom": -0.211, "structure_is_from": "Alexandria"}, {"formula": "Ca8Al3", "space_group": "P-1", "share_of_atoms": 0.064, "formation_energy_eV_per_atom": -0.185, "structure_is_from": "the Materials Project"}], "energy_above_that_mixture_meV_per_atom": 24}, "structure": {"cell": {"a": 10.439}, "sites": [["Ca", "24g", 0, 0.1835, 0.2898], ["Zn", "12e", 0.1211, 0, 0.5], ["Al", "2a", 0, 0, 0]], "relaxed_in": "r²SCAN", "before_relaxation": {"source": "a calculated one from the Alexandria database", "space_group": "Im-3", "cell": {"a": 10.452}, "sites": [["Ca", "24g", 0, 0.1836, 0.2875], ["Zn", "12e", 0.1236, 0, 0.5], ["Al", "2a", 0, 0, 0]]}}, "notes_on_the_results": {"notes": ["The relaxed crystal is itself among the listed phases, one from Alexandria.", "No lower state came from starting with parallel spins."]}, "run_times": {"relaxation_and_ground_state": ["The learned potential PET-MAD, first guess at the structure, which DFT may not use (19 atoms): 17 s on 4 vCPUs (Intel Xeon).", "r²SCAN single point, 4 runs (19 atoms): from 11 s (4×4×4 k-mesh, light settings) to 50 s (4×4×4 k-mesh, spin-polarised, light settings) on 4 vCPUs (AMD EPYC), summing to 2.5 min.", "r²SCAN relaxation, 2 runs (19 atoms): 8 s (4×4×4 k-mesh, 5 steps) and 10 s (6×6×6 k-mesh, 2 steps) on 16 vCPUs (AMD EPYC).", "r²SCAN single point with band energies (19 atoms, 5×5×5 k-mesh, bands at 35 k-points): 14 s on 16 vCPUs (AMD EPYC).", "Together these used 20 vCPU-minutes."]}}